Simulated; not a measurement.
{"formula": "C6H7ClN2O3", "space_group": "P2_1/c", "property": "orbital make-up of the electronic states", "method": {"name": "r²SCAN+rVV10, with Löwdin's projections of the states", "program": "our DFT code", "known_error": "In our tests on 61 crystals, our DFT code and VASP agreed within 0.05 eV on a centre and 1 point on a share nine times in ten, but another choice of orbitals often changes a share by 10 to 60% of itself, and typically moves a centre by 0.1 eV, or by 0.3 for an early metal's d and 0.7 for a metal's p."}, "notes": ["Our DFT code projects the states on free atoms' orbitals, made orthogonal by Löwdin's method, and our own script averages over energy, so counts and shares are approximate.", "A shell's centre is the mean energy of the middle 80% of its filled states, over all its element's atoms, and its marks are the means around their 10% and 90% points. Its count includes its share of the bonds, so a formally empty shell has one too.", "What a shell has below the lowest energy that is counted, as in the 2s bands of N, O and F, is left out, so its count can be short.", "Energies are from the valence-band top, and states are counted down to −12 eV. A shell may have gaps between its marks, so its centre is a mean and needn't be a level. Weight in a distant band can pull a mark far out, and the centre too.", "The shares of the highest filled and the lowest empty state are means over any states that are degenerate with them. Those within 0.3 eV can differ, since a flatter band nearby can outweigh that state.", "The rest of the states lies in shells that aren't named, such as most elements' outer s, or in no orbital, as between the atoms.", "The remaining notes are on the crystal's structure and ground state.", "In a crystal of molecules, the gap in r²SCAN+rVV10 was typically 35 to 45% narrower than by G₀W₀ in our tests."], "values": {"filled_shells": {"C 2p": {"electrons_per_atom": 2.6, "centre_eV": -5.53, "lower_mark_eV": -9.8, "upper_mark_eV": -1.8}, "H 1s": {"electrons_per_atom": 0.6, "centre_eV": -5.9, "lower_mark_eV": -10.0, "upper_mark_eV": -3.1}, "O 2p": {"electrons_per_atom": 4.2, "centre_eV": -4.07, "lower_mark_eV": -8.4, "upper_mark_eV": -1.4}, "N 2p": {"electrons_per_atom": 2.6, "centre_eV": -7.2, "lower_mark_eV": -9.8, "upper_mark_eV": -3.1}, "Cl 3p": {"electrons_per_atom": 5.7, "centre_eV": -0.33, "lower_mark_eV": -0.8, "upper_mark_eV": 0.0}}, "shares_within_0.3_eV_of_the_valence_band_top_percent": {"Cl 3p": 93, "C 2p": 3, "N 2p": 1, "O 2p": 1, "the rest": 2}, "shares_within_0.3_eV_of_the_conduction_band_bottom_percent": {"O 2p": 42, "C 2p": 31, "N 2p": 24, "the rest": 3}, "shares_of_the_highest_filled_state_percent": {"Cl 3p": 94, "C 2p": 4, "O 2p": 1, "the rest": 1}, "shares_of_the_lowest_empty_state_percent": {"O 2p": 40, "C 2p": 33, "N 2p": 23, "Cl 3p": 1, "the rest": 3}}, "structure": {"cell": {"a": 10.098, "b": 7.049, "c": 12.249, "beta": 120.66}, "sites": [["C", "4e", 0.1493, 0.0855, 0.005], ["C", "4e", 0.2034, 0.108, 0.1318], ["C", "4e", 0.2375, 0.7276, 0.5343], ["C", "4e", 0.2795, 0.5427, 0.7165], ["C", "4e", 0.294, 0.7145, 0.663], ["C", "4e", 0.3392, 0.1583, 0.3897], ["H", "4e", 0.0874, 0.1973, 0.936], ["H", "4e", 0.1229, 0.5865, 0.3599], ["H", "4e", 0.1824, 0.2419, 0.1638], ["H", "4e", 0.222, 0.2107, 0.3489], ["H", "4e", 0.2446, 0.6436, 0.9899], ["H", "4e", 0.393, 0.1379, 0.4914], ["H", "4e", 0.4079, 0.2456, 0.8686], ["O", "4e", 0.337, 0.5283, 0.8392], ["O", "4e", 0.3874, 0.4834, 0.1817], ["O", "4e", 0.4227, 0.6212, 0.3522], ["N", "4e", 0.1682, 0.5794, 0.4592], ["N", "4e", 0.3729, 0.6191, 0.238], ["Cl", "4e", 0.0309, 0.5117, 0.1819]], "relaxed_in": "r²SCAN+rVV10", "starting_structure": "a measured one from the Crystallography Open Database"}, "ground_state": {"method": "r²SCAN+rVV10", "program": "our DFT code", "energy_above_hull_meV_per_atom": 419, "magnetic_order": "none"}, "notes_on_the_results": {"notes": ["The remaining notes are on the crystal's structure and ground state.", "Its volume ends 7% smaller than in the measured structure from which it began. The calculation leaves out thermal and zero-point expansion."]}, "run_times": {"this_property": ["Our DFT code, r²SCAN+rVV10 single point with density of states (76 atoms, 36 k-points, 288-point k-mesh for the density of states): 6.4 min on 16 vCPUs (Intel Xeon)."]}}